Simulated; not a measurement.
{"formula": "TiO2", "space_group": "Pbcn", "property": "orbital make-up of the electronic states", "method": {"name": "r²SCAN, with Löwdin's projections of the states", "program": "our DFT code", "known_error": "In our tests on 61 crystals, our DFT code and VASP agreed within 0.05 eV on a centre and 1 point on a share nine times in ten, but another choice of orbitals often changes a share by 10 to 60% of itself, and typically moves a centre by 0.1 eV, or by 0.3 for an early metal's d and 0.7 for a metal's p."}, "notes": ["Our DFT code projects the states on free atoms' orbitals, made orthogonal by Löwdin's method, and our own script averages over energy, so counts and shares are approximate.", "A shell's centre is the mean energy of the middle 80% of its filled states, over all its element's atoms, and its marks are the means around their 10% and 90% points. Its count includes its share of the bonds, so a formally empty shell has one too.", "What a shell has below the lowest energy that is counted, as in the 2s bands of N, O and F, is left out, so its count can be short.", "Energies are from the valence-band top, and states are counted down to −12 eV. A shell may have gaps between its marks, so its centre is a mean and needn't be a level. Weight in a distant band can pull a mark far out, and the centre too.", "The shares of the highest filled and the lowest empty state are means over any states that are degenerate with them. Those within 0.3 eV can differ, since a flatter band nearby can outweigh that state.", "The rest of the states lies in shells that aren't named, such as most elements' outer s, or in no orbital, as between the atoms. Most metals' empty p shells aren't projected on, so their neighbours' counts and shares take in part of that weight.", "The remaining notes are on the crystal's structure and ground state.", "A real form can lie above another if it is made at high pressure or temperature. DFT can also misrank two forms, as r²SCAN puts rutile above anatase, and hcp Co above bcc.", "In a wide-gap oxide of Ti, V, Nb, Ta, Mo or W, the gap in r²SCAN is typically 0 to 15% below the measured edge of absorption, by our tests."], "values": {"filled_shells": {"Ti 3d": {"electrons_per_atom": 1.9, "centre_eV": -3.23, "lower_mark_eV": -4.5, "upper_mark_eV": -1.1}, "O 2p": {"electrons_per_atom": 4.9, "centre_eV": -2.41, "lower_mark_eV": -4.4, "upper_mark_eV": -0.5}}, "shares_within_0.3_eV_of_the_valence_band_top_percent": {"O 2p": 94, "Ti 3d": 5, "the rest": 1}, "shares_within_0.3_eV_of_the_conduction_band_bottom_percent": {"Ti 3d": 92, "O 2p": 6, "the rest": 2}, "shares_of_the_highest_filled_state_percent": {"O 2p": 97, "Ti 3d": 3, "the rest": 1}, "shares_of_the_lowest_empty_state_percent": {"Ti 3d": 88, "O 2p": 8, "the rest": 4}}, "structure": {"cell": {"a": 4.545, "b": 5.514, "c": 4.894}, "sites": [["Ti", "4c", 0, 0.1757, 0.25], ["O", "8d", 0.2289, 0.1182, 0.5809]], "relaxed_in": "r²SCAN", "starting_structure": "a measured one from the Crystallography Open Database"}, "ground_state": {"method": "r²SCAN", "program": "our DFT code", "energy_above_hull_meV_per_atom": 8, "magnetic_order": "none"}, "notes_on_the_results": {"notes": ["The remaining notes are on the crystal's structure and ground state.", "The crystal lies 8 meV per atom above another structure of this formula, a measured one (COD 7206075) in space group I4_1/amd."]}, "run_times": {"this_property": ["Our DFT code, r²SCAN single point with density of states (12 atoms, 150 k-points, 1,440-point k-mesh for the density of states): 9 s on 16 vCPUs (AMD EPYC)."]}}